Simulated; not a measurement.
{"film": "amorphous In–Ga–Zn oxide (In:Ga:Zn = 1:4:1)", "defect": "one N in place of an O", "series": "N atoms in place of O in amorphous In–Ga–Zn oxide (In:Ga:Zn = 1:4:1), from site to site", "method": "Plane-wave PAW DFT in our DFT code, at the one k-point (¼, ¼, ¼) and at the film's own fixed lattice. r²SCAN found the structures, with the middle of a smooth cutoff at 330 eV in the searches and then at 540 eV. HSE06, DD-PBE0 and HISS are single points at those structures, at 510 eV. DD-PBE0 has 1/ε∞ = 0.294 of exact exchange, by the film's calculated ε∞, and HISS is a double range-separated hybrid. An even number of electrons was relaxed without spin, and then tested for a lower magnetic state in r²SCAN, but not in the hybrids. \"HSE06, relaxed\" is no single point, but has each structure converged again in HSE06. At each charge DFT relaxed starting structures about the site. Where a first round of those gave a form of the wanted sort, with an even number of electrons, a learned potential proposed more. The lowest form of that sort was taken, which needn't be the lowest in the cell. Where hops were searched, it then settled, step by step, into any lower minimum that it reaches with its charge kept, either over less than 0.2 eV or, if that minimum is no hop away, by a way no higher than its lowest hop. The film wasn't annealed about it. At −1 it's the ion N³⁻ at the chosen O's site, or within 2.5 Å of it. At 0 that N has one hole, and at +1 it's bonded to a neighbouring O, wherever the two then lie. A lone N with two holes, or one that is bonded to several O, wasn't searched. A single hole counts as trapped if two atoms have at least 0.45 of its spin in r²SCAN, by Hirshfeld's moments. r²SCAN tends to spread a hole, and to distort the film too little about it. It may find none where a hybrid would, and the hybrids' single points may bind one too weakly. That, or a missed form, would make the correlation energy U too low. A formation energy has the Fermi level at the same method's conduction edge, counts N from ½N₂ and O from ½O₂ at rest, and has Kumagai and Oba's correction for a charge's images. A level (q/q′) is the Fermi level at which those charges' lowest forms tie. Unless they say otherwise, levels are counted from the same method's conduction edge in the perfect cell, with its atoms at rest, so a positive one is in the band. The valence edge is that cell's highest filled level, and a level under it means that the holes would rather be in the band. Two charges' forms may lie at different places, and what is calculated from both then includes the energy of that move. The edges are from a 2×2×2 mesh through Γ. Electrons that spread over more than a quarter of the atoms are the band's, and give no value. Atoms' charges and spins, lengths and harmonic wavenumbers are r²SCAN's, the last with all but the defect's own atoms held. A free energy adds the ideal gases, those atoms' modes and an O₂'s spin states, less the chosen O's three modes for each O of the film that those atoms include or replace, and no other change in the film's vibrations or edges. To see whether the glass itself had relaxed, each of r²SCAN's forms was undone and relaxed, which can miss a gain. A form one hop away wasn't, and may include one. It's the end of a hop that was recorded, and others may end lower. In, Ga and Zn count as bonded to O, F or N within 2.65, 2.35 and 2.5 Å, and to Cl within 0.35 more. Two anions are bonded within 2.1 Å, or 2.3 with Cl. A metal's count of O leaves out an added O₂. Its bond to O is broken or made if it passes that length by 0.15 Å on both sides. Coordinates are in Å from the middle of the defect's anions, or from the O that has most of a lone hole, as are a form's distances to the chosen site and to other forms. The film's change leaves out any atom that is added or taken out, with its bonds.", "film's_making": "The film is modelled by 8 cubic, periodic and stoichiometric cells of 174 atoms, with no surface and no hydrogen of their own. A learned potential cooled each from a melt, at 10 K/ps from 1,900 to 700 K, at no pressure. r²SCAN relaxed the cells to zero pressure, though a cube keeps a shear stress of about 1 GPa, and aged them: it put a vacancy (neutral, and +2) or a proton at each O, or a hydride beside each metal atom, relaxed, undid that and relaxed again, and kept any form that was over 0.04 eV lower with no O–O or metal–metal bond. A wider search can still find lower ones. A sputtered or ALD film isn't made so, and its structure may differ.", "known_errors": "At 30 sites of ten such defects in three compositions, r²SCAN's search was repeated with up to twice the starts and other random shakes. Of their 55 forms, 51 kept their energy within 0.05 eV. The other four differed by 0.3 to 0.5 eV (20 to 35% of r²SCAN's mean gap), two each way, so a search can miss a lower form. In cells four times as large, relaxed again in r²SCAN at the lower cutoff and with no new search, 55 formation energies moved by 0.13 eV, and 39 levels by 0.12 (root mean squares; both about 9% of that gap). Those of charged added O, of two holes and of two trapped electrons moved by up to 0.5. At the same structures, 16 r²SCAN levels differed in VASP by 0.04 eV, and 47 formation energies by 0.08 (root mean squares; 3 and 6% of that gap). From each method's conduction edge, 27 two-electron levels of added O, and of N, F or Cl in an O's place, lay on average 0.60 eV higher in r²SCAN than in the RPA with G₀W₀'s edge, and 0.42 higher in HSE06 (20 and 14% of G₀W₀'s gap). DD-PBE0's and HISS's differed from the RPA's by 2 and 4% of it (root mean squares).", "lab_check": "No energy or level of this defect in an amorphous film was compared with a measurement, so those and their trends with composition are unchecked. In crystals, the enthalpies of making Zn₃N₂, GaN and InN from their metals' oxides and N₂, with O₂ given off, were compared with measured ones, at 298 K and with r²SCAN's harmonic modes. HSE06's were 8% too low (0.39 eV for each N; a root mean square), which misses our bar of 0.2 eV, DD-PBE0's 8%, r²SCAN's 6% and HISS's 3%. HSE06's changes between metals were off by 22% of the measured changes, within our bar of 50%. In crystalline ZnO, the (0/−1) level's depth under the conduction edge was compared with a measured optical threshold. HSE06's was 45% too shallow (0.95 eV), which misses our bar of 0.3 eV, r²SCAN's 72%, DD-PBE0's 30% and HISS's 27%, though a threshold can overstate a level's depth. There HSE06 puts most of the neutral form's hole on N, as is observed. The level's change between oxides is unchecked. HSE06's gap of amorphous InGaZnO₄ is 21% under measured ones, and DD-PBE0's and HISS's are 8 to 9% over.", "cell": {"atoms": "In12 Ga48 Zn12 O102", "side_Å": 12.86, "film's_density_g/cm³": 5.53}, "site": "cell 5, site 85 (InGa2), an O that was chosen at random, apart from its cell's others", "that_O_in_the_perfect_film": {"its_metals_(and_how_many_O_each_has)": "Ga at 1.87 Å (5 O), Ga at 2.10 Å (5 O), In at 2.18 Å (6 O)", "Bader_charge_e": -1.31, "electron's_potential_energy_over_the_mean_at_O_eV": 0.67, "atoms_within_3.5_Å_of_it_xyz": "O 0.00 0.00 0.00; Ga 1.77 -0.55 -0.22; Ga -0.25 1.80 1.05; In -1.68 -1.40 0.02; O 1.37 2.38 0.40; O -0.23 1.03 2.72; O -2.01 2.16 0.41; O -2.52 -0.05 -1.61; O 1.83 -2.36 0.46; O -2.37 -0.50 1.81; O 2.61 -0.11 1.54; O 1.90 -1.54 -1.93; Ga -2.41 1.75 -1.31; O -0.82 -3.03 1.04; O 3.16 0.81 -0.89; Ga 1.50 0.41 3.04; O 0.54 -1.39 3.09; Ga 0.76 -2.76 1.91; Ga -1.19 -0.66 3.19"}, "cell's_gap_eV": {"r²SCAN": 1.69, "HSE06": 2.87, "DD-PBE0": 4.02, "HISS": 3.81, "HSE06, relaxed": 2.9}, "calculated_static_permittivity_in_the_correction": 11.9, "charges": [{"charge": "+1", "starting_structures": "33", "it_is": "N bonded to an O", "bonds": ["O–N at 1.553 Å"], "its_anions": [{"atom": "O", "its_metals_(and_how_many_O_each_has)": "Ga at 1.94 Å (5 O), Ga at 2.24 Å (4 O), In at 2.25 Å (6 O)", "Bader_charge_e": -0.96}, {"atom": "N", "its_metals_(and_how_many_O_each_has)": "Ga at 1.87 Å (3 O), Ga at 1.91 Å (4 O)", "Bader_charge_e": -0.95}], "from_the_chosen_site_Å": 2.2, "film's_change": {"furthest_move": "Ga by 1.31 Å", "move_over_0.5_Å": "3 Ga", "bonds_broken": "1 In–O and 3 Ga–O", "bonds_made": "2 In–O and 2 Ga–O"}, "atoms_within_3.5_Å_xyz": "O 0.46 0.51 0.37; N -0.46 -0.51 -0.37; Ga -1.66 0.11 0.98; Ga 0.47 -0.27 -1.98; Ga 0.87 2.23 -0.41; O 2.09 -1.05 -1.32; In 2.56 0.09 1.08; O 0.85 1.51 -2.29; O 1.65 -2.00 1.25; O -1.27 -0.75 2.54; O -1.52 1.86 1.78; Ga 0.46 -1.46 2.64; Ga 1.42 -2.70 -0.60; O 2.65 1.68 -0.25; O 1.44 0.22 2.87; O -0.73 3.08 -0.88; O -3.35 0.46 0.14", "its_own_atoms'_wavenumbers_cm⁻¹": [796, 750, 469, 336, 301, 265], "highest_filled_Kohn–Sham_level,_where_it's_over_the_valence_edge_and_lies_at_the_defect,_from_the_conduction_edge_eV": {"r²SCAN": -1.27, "HSE06": -2.26, "DD-PBE0": -3.38, "HISS": -3.19, "HSE06, relaxed": -2.11}, "formation_energy_eV": {"r²SCAN": 5.78, "HSE06": 5.83, "DD-PBE0": 6.29, "HISS": 6.26, "HSE06, relaxed": 5.85}, "of_which_the_images'_correction_in_r²SCAN_eV": 0.11, "to_add_for_a_free_energy_eV": {"against": "1 bar of N₂ and 0.2 bar of O₂", "100 °C": -0.05}}, {"charge": "0", "starting_structures": "7, of which 1 shared their charge with a band, or had no bond to hold it", "its_anions": [{"atom": "N", "its_metals_(and_how_many_O_each_has)": "Ga at 2.02 Å (5 O), Ga at 2.07 Å (4 O), In at 2.26 Å (4 O)", "Bader_charge_e": -1.16, "spin": 0.83}], "atoms_with_at_least_0.1_of_the_hole's_spin": [{"atom": "N", "its_metals_(and_how_many_O_each_has)": "Ga at 2.02 Å (5 O), Ga at 2.07 Å (4 O), In at 2.26 Å (4 O)", "Bader_charge_e": -1.16, "spin": 0.83, "is_the_defect's_own_atom": true}], "from_the_chosen_site_Å": 0.75, "film's_change": {"furthest_move": "Ga by 1.61 Å", "move_over_0.5_Å": "3 Ga", "bonds_broken": "1 In–O and 2 Ga–O", "bonds_made": "1 In–O and 3 Ga–O"}, "atoms_within_3.5_Å_xyz": "N 0.00 0.00 0.00; Ga 1.86 -0.73 0.28; Ga 0.90 1.65 -0.86; In -1.90 -1.16 0.42; O 0.64 2.52 0.89; O 1.68 -1.65 -1.52; O 2.66 1.03 -0.31; O 0.83 0.98 -2.58; O 1.50 -2.45 1.00; O -2.90 0.21 -1.05; O 2.24 0.00 2.15; Ga -0.88 2.37 1.90; In 0.42 -1.00 -3.12; O -1.22 -2.83 1.54; O -0.71 1.15 3.22", "formation_energy_eV": {"r²SCAN": 4.32, "HSE06": 4.29, "DD-PBE0": 4.26, "HISS": 4.29, "HSE06, relaxed": 4.29}}, {"charge": "−1", "starting_structures": "23", "it_is": "a nitride ion", "its_anions": [{"atom": "N", "its_metals_(and_how_many_O_each_has)": "Ga at 1.86 Å (4 O), Ga at 1.91 Å (3 O), In at 2.12 Å (4 O)", "Bader_charge_e": -1.6}], "from_the_chosen_site_Å": 0.29, "film's_change": {"furthest_move": "Ga by 0.37 Å", "bonds_broken": "1 Ga–O"}, "atoms_within_3.5_Å_xyz": "N 0.00 0.00 0.00; Ga 1.78 -0.57 0.00; Ga -0.21 1.53 1.12; In -1.59 -1.38 0.23; O 1.37 2.44 0.83; O -2.71 -0.01 -1.37; O -1.99 2.19 0.69; O 1.86 -2.38 0.70; O -0.24 1.02 2.93; O 2.06 -1.61 -1.75; Ga -2.41 1.76 -1.03; O 2.61 -0.11 1.82; O -2.39 -0.53 2.06; O 3.17 0.82 -0.61; O -0.82 -3.03 1.33", "its_own_atoms'_wavenumbers_cm⁻¹": [699, 625, 307], "highest_filled_Kohn–Sham_level,_where_it's_over_the_valence_edge_and_lies_at_the_defect,_from_the_conduction_edge_eV": {"r²SCAN": -0.55, "HSE06": -1.44, "DD-PBE0": -2.52, "HISS": -2.25, "HSE06, relaxed": -1.49}, "formation_energy_eV": {"r²SCAN": 4.18, "HSE06": 3.94, "DD-PBE0": 3.5, "HISS": 3.75, "HSE06, relaxed": 3.9}, "of_which_the_images'_correction_in_r²SCAN_eV": 0.12, "to_add_for_a_free_energy_eV": {"against": "1 bar of N₂ and 0.2 bar of O₂", "100 °C": -0.05}}], "between_the_charges'_forms_in_r²SCAN_Å": {"+1 and 0": 2.3, "+1 and −1": 2.3, "0 and −1": 0.5}, "levels_from_the_conduction_edge_eV": {"(+1/−1)": {"r²SCAN": -0.8, "HSE06": -0.95, "DD-PBE0": -1.39, "HISS": -1.25, "HSE06, relaxed": -0.97}, "(+1/0)": {"r²SCAN": -1.46, "HSE06": -1.54, "DD-PBE0": -2.03, "HISS": -1.98, "HSE06, relaxed": -1.56}, "(0/−1)": {"r²SCAN": -0.13, "HSE06": -0.35, "DD-PBE0": -0.76, "HISS": -0.53, "HSE06, relaxed": -0.38}}, "those_levels_over_the_valence_edge_eV": {"(+1/−1)": {"r²SCAN": 0.89, "HSE06": 1.93, "DD-PBE0": 2.62, "HISS": 2.56, "HSE06, relaxed": 1.93}, "(+1/0)": {"r²SCAN": 0.23, "HSE06": 1.33, "DD-PBE0": 1.98, "HISS": 1.84, "HSE06, relaxed": 1.34}, "(0/−1)": {"r²SCAN": 1.55, "HSE06": 2.52, "DD-PBE0": 3.26, "HISS": 3.28, "HSE06, relaxed": 2.52}}, "correlation_energy_U,_the_second_electron's_level_less_the_first's_eV": {"r²SCAN": 1.33, "HSE06": 1.19, "DD-PBE0": 1.28, "HISS": 1.44, "HSE06, relaxed": 1.18}, "stablest_of_these_charges_at_the_conduction_edge,_before_any_hop": {"r²SCAN": "−1", "HSE06": "−1", "DD-PBE0": "−1", "HISS": "−1", "HSE06, relaxed": "−1"}, "those_methods_agree_on_it": true, "formation_energy_of_this_site's_bare_vacancy,_before_any_settling_elsewhere,_by_charge_eV": {"+2": {"r²SCAN": 3.06, "HSE06": 3.11, "DD-PBE0": 4.01, "HISS": 3.79, "HSE06, relaxed": 3.15}, "0": {"r²SCAN": 3.9, "HSE06": 3.65, "DD-PBE0": 3.71, "HISS": 3.98, "HSE06, relaxed": 3.64}}, "energy_of_filling_it_from_½N₂,_with_electrons_at_the_conduction_edge_eV": {"from charge 0 to −1": {"r²SCAN": 0.28, "HSE06": 0.29, "DD-PBE0": -0.21, "HISS": -0.23, "HSE06, relaxed": 0.26}, "from charge +2 to −1": {"r²SCAN": 1.12, "HSE06": 0.84, "DD-PBE0": -0.51, "HISS": -0.04, "HSE06, relaxed": 0.75}}, "repeats": [{"method": "Exact exchange with RPA correlation in our DFT code, on r²SCAN's orbitals, with a screening cutoff of 200 eV and at the same k-point and structures. The program warns of so coarse a mesh, but in one InGaZnO₄ cell a 2×2×2 one moved a level and two barriers of vacancies or H by under 0.01 eV (about 1% of a barrier). The gap and the edge are G₀W₀'s, on r²SCAN, with a 2×2×2 mesh and a screening cutoff of 100 eV, and the images' correction is r²SCAN's.", "cell's_gap_eV": 3.49, "level_(+1/−1)_from_the_conduction_edge_eV": -1.43}], "note_on_the_runs": "A run of rough relaxations has up to four, with the time of all and the steps of the longest.", "run_times": ["rough r²SCAN relaxations of a search, in our DFT code, 39 runs (174 atoms): 72 to 2,408 s each on 4 vCPUs (AMD EPYC, Intel Xeon).", "relaxations with a learned potential, and not DFT, 2 runs (174 atoms): 6 to 7 s each on one shared H100.", "r²SCAN relaxation and single point, in our DFT code, 6 runs (174 atoms): 232 to 580 s each on 8 vCPUs (AMD EPYC, Intel Xeon).", "single points in HSE06, DD-PBE0, HISS, with the search for lower states, in our DFT code, 4 runs (174 atoms): 41 to 96 s each on one H100.", "HSE06 relaxation and single point, in our DFT code, 4 runs (174 atoms): 23 to 53 s each on one H100.", "r²SCAN force constants by finite differences, in our DFT code, 3 runs (174 atoms): 256 to 530 s each on 8 vCPUs (AMD EPYC, Intel Xeon).", "the molecule N₂ in each method, with its modes, in our DFT code (2 atoms): 301 s on 8 vCPUs (Intel Xeon).", "the molecule O₂ in each method, in our DFT code (2 atoms): 68 s on one H200.", "single point with r²SCAN, then GW, in our DFT code (174 atoms): 50 s on one H100.", "single point with r²SCAN, then the RPA, in our DFT code, 2 runs (174 atoms): 95 to 96 s each on one H100.", "single points in r²SCAN, HSE06, DD-PBE0, HISS, with the search for lower states, in our DFT code (174 atoms): 129 s on one H100.", "single points in HSE06, with the search for lower states, in our DFT code (174 atoms): 39 s on one H100."]}